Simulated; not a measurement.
{"formula": "C4H12B10O4", "space_group": "P-1", "property": "relaxed structure and formation energy", "method": {"name": "r²SCAN+rVV10", "program": "dft", "known_error": "On molecular and organic crystals with hydrogen in our tests, none with a Hubbard U, it put 14 formation energies 0.1 eV per atom below their measured enthalpies, and made volumes 5% too small, on average. Its competing phases and elements may have used any of our builds. Put on one zero, their energies agreed within 0.13 meV per atom in nine of ten, but about one magnetic run in fifty ended in another state."}, "notes": ["A learned potential took the relaxation's first steps, and DFT finished it. No distortion of lower symmetry was looked for, except any that an order of spins or orbitals brings, so the crystal may be unstable against one.", "The hull is built from a list of measured and predicted phases of these elements, in the same method. Most of those were relaxed by a learned potential and then loosely by DFT, which in a few left the potential's cell as it was.", "The formation energy leaves out zero-point energy, which matters with so much hydrogen.", "The cohesive energy is relative to free atoms, and not to free molecules.", "A label such as C1 counts that element's sites, in the structure's order.", "The formation energy is relative to graphite, H₂ molecules, α-rhombohedral B and O₂ molecules.", "Our list of phases has no other structure of this formula, so none was compared.", "In a crystal of molecules, the gap in r²SCAN+rVV10 was typically 35 to 45% narrower than by G₀W₀ in our tests."], "values": {"formation_energy_eV_per_atom": -0.387, "energy_above_hull_meV_per_atom": 363, "cohesive_energy_eV_per_atom": 4.83, "band_gap_eV": 4.94, "gap_is_direct": true, "least_direct_gap_eV": 4.94, "density_g_per_cm3": 1.4, "volume_Å3_per_atom": 9.15, "magnetic_order": "none", "dimensions_of_bonding": 0, "is_polar": false, "nearest_neighbours_Å": {"H–O": 1.01, "H–B": 1.18, "C–O": 1.22, "C–C": 1.51}, "neighbours": {"C1": "1 C at 1.51 Å and 5 B (4 at 1.71 and 1 at 1.72 Å)", "C2": "2 O at 1.22 and 1.30 Å (125° apart) and 1 C at 1.51 Å", "H1, H2, H3, H4 and H6": "1 B at 1.18 Å", "H5": "1 O at 1.01 Å, facing 1 O at 1.58 Å (O–H···O 178°)", "B1, B2, B3, B4 and B5": "1 H at 1.18 Å, 1 C at 1.71 to 1.72 Å and 4 B at 1.76 to 1.79 Å", "O1": "1 C at 1.22 Å", "O2": "1 H at 1.01 Å and 1 C at 1.30 Å"}, "lowest_mixture_of_other_formulas": [{"formula": "CH4", "space_group": "I-43m", "share_of_atoms": 0.5, "formation_energy_eV_per_atom": -0.258, "structure_is_from": "the Materials Project"}, {"formula": "B6O", "space_group": "R-3m", "share_of_atoms": 0.321, "formation_energy_eV_per_atom": -0.763, "structure_is_from": "the Materials Project"}, {"formula": "B2O3", "space_group": "Cmc2_1", "share_of_atoms": 0.146, "formation_energy_eV_per_atom": -2.582, "structure_is_from": "the Materials Project"}, {"formula": "C", "share_of_atoms": 0.033}], "energy_above_that_mixture_meV_per_atom": 363}, "measured": ["Measured at 153 K: a = 6.639 Å, b = 7.109 Å, c = 7.180 Å, α = 78.94°, β = 74.84° and γ = 62.84° (Journal of the American Chemical Society, 2007; COD 4110083). The relaxed volume is 5.3% smaller. In the measured cell, the relaxed fractional coordinates put every atom but H within 0.08 Å of its measured place, and every H within 0.21 Å. A measured place of H is often rough, above all where it was found with X-rays, which hardly see H and put it too near the atom that it is bonded to.", "Measured: volume 9.67 Å³/atom (153 K, diffraction)."], "structure": {"cell": {"a": 6.504, "b": 6.977, "c": 7.07, "alpha": 78, "beta": 74.83, "gamma": 63.1}, "sites": [["C", "2i", 0.1644, 0.3447, 0.345], ["C", "2i", 0.32, 0.1881, 0.1937], ["H", "2i", 0.0158, 0.3509, 0.9074], ["H", "2i", 0.1031, 0.0501, 0.592], ["H", "2i", 0.1962, 0.6756, 0.7004], ["H", "2i", 0.3883, 0.5769, 0.2548], ["H", "2i", 0.3959, 0.8977, 0.9949], ["H", "2i", 0.4638, 0.2065, 0.5622], ["B", "2i", 0.0196, 0.4021, 0.7368], ["B", "2i", 0.0513, 0.2373, 0.5637], ["B", "2i", 0.1279, 0.5983, 0.6111], ["B", "2i", 0.2259, 0.5547, 0.361], ["B", "2i", 0.2704, 0.3319, 0.5462], ["O", "2i", 0.2602, 0.0576, 0.1598], ["O", "2i", 0.4862, 0.7923, 0.8916]], "relaxed_in": "r²SCAN+rVV10", "before_relaxation": {"source": "a measured one from the Crystallography Open Database", "space_group": "P-1", "cell": {"a": 6.639, "b": 7.109, "c": 7.18, "alpha": 78.94, "beta": 74.84, "gamma": 62.84}, "sites": [["C", "2i", 0.1617, 0.3454, 0.3456], ["C", "2i", 0.3155, 0.1906, 0.194], ["H", "2i", 0.019, 0.363, 0.883], ["H", "2i", 0.103, 0.076, 0.578], ["H", "2i", 0.182, 0.665, 0.695], ["H", "2i", 0.361, 0.57, 0.267], ["H", "2i", 0.411, 0.901, 0.992], ["H", "2i", 0.44, 0.223, 0.55], ["B", "2i", 0.0223, 0.4048, 0.7324], ["B", "2i", 0.0526, 0.2414, 0.5614], ["B", "2i", 0.127, 0.5978, 0.6086], ["B", "2i", 0.2213, 0.5533, 0.3615], ["B", "2i", 0.2677, 0.3348, 0.5423], ["O", "2i", 0.2616, 0.0581, 0.1639], ["O", "2i", 0.4982, 0.7875, 0.8949]]}}, "notes_on_the_results": {"notes": ["Its volume ends 5% smaller than in the measured structure from which it began. The calculation leaves out thermal and zero-point expansion.", "The strongest bonds, judged by their lengths, form separate C₄H₁₂B₁₀O₄ groups, and the shortest contact between those is H–O at 1.58 Å. Between atoms other than H it is O–O at 2.59 Å.", "The relaxed crystal is itself among the listed phases, and the Materials Project or the COD lists a sample in its space group.", "No moments survive from a start with parallel spins.", "The band gap is direct, at the zone-boundary point k = (0.5, 0.5, 0.5). Here k is in the reciprocal axes of the conventional cell."]}, "run_times": {"relaxation_and_ground_state": ["The learned potential PET-MAD, first guess at the structure, which DFT may not use (30 atoms): 16 s on 4 vCPUs (Intel Xeon).", "r²SCAN+rVV10 single point (30 atoms, 36 k-points, spin-polarised): 9 s on 16 vCPUs (AMD EPYC).", "r²SCAN+rVV10 relaxation, 3 runs (30 atoms): from 8 s (48 k-points, 2 steps) to 18 s (36 k-points, 11 steps) on 16 vCPUs (AMD EPYC), summing to 41 s.", "r²SCAN+rVV10 single point with band energies, 2 runs (30 atoms, 48 k-points): 8 s (bands at 31 k-points) and 10 s (bands at 154 k-points) on 16 vCPUs (AMD EPYC).", "Together these used 19 vCPU-minutes."]}}